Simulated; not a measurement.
{"formula": "Pt6Ga8Ge", "space_group": "R-3", "property": "Bader charges", "method": {"name": "r²SCAN, with Bader's analysis of the density", "program": "our DFT code", "known_error": "In our tests on over 100 crystals, our DFT code's and VASP's mean charges of an element differed by 0.01 e in the median, and by about 0.3 e at most, in perchlorates, where our DFT code's match a calculation with all the electrons."}, "notes": ["A Bader charge is not an oxidation state: in a salt it's usually smaller, and in an alloy it also counts how the atoms share the space.", "Our own script averages the atoms' charges, and gives any maximum of the density on a bond between two like atoms of a non-metal or metalloid to those atoms.", "Electrons between the atoms, as in an electride, count as an atom's unless the density has a maximum there.", "The values leave out spin–orbit coupling."], "structure": {"cell": {"a": 7.361, "c": 15.841}, "sites": [["Pt", "18f", 0, 0.3319, 0.9442], ["Ga", "6c", 0, 0, 0.3339], ["Ga", "18f", 0.0024, 0.6627, 0.8809], ["Ge", "3a", 0, 0, 0]], "relaxed_in": "r²SCAN", "starting_structure": "a calculated one from the Alexandria database"}, "values": {"mean_charges_e": {"Pt": -1.08, "Ga": 0.74, "Ge": 0.56}, "mean_basin_volumes_Å3": {"Pt": 21.3, "Ga": 13.2, "Ge": 14.1}}, "ground_state": {"method": "r²SCAN", "program": "our DFT code", "energy_above_hull_meV_per_atom": 52, "magnetic_order": "none"}, "run_times": {"this_property": ["Our DFT code, r²SCAN single point with Bader charges (15 atoms, 448 k-points): 23 s on 16 vCPUs (AMD EPYC)."]}}